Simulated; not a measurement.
{"formula": "LaCo3O6", "space_group": "C2/m", "property": "effective masses", "method": {"name": "r²SCAN+U without spin–orbit coupling or phonons, as the bare bands' conductivity masses, averaged over each edge's carriers at 300 K", "program": "The DFT code and BoltzTraP2 26.3.1", "known_error": "We have no test on the edges of a gap that may lie between d levels, whose masses depend strongly on the functional and the U."}, "notes": ["A carrier's mass is the harmonic mean over directions.", "The distance to the next band is the least at one k-point, among the states within 0.1 eV of the edge.", "Coordinates of k are in the reciprocal axes of the conventional cell.", "The remaining notes are on the crystal's structure and ground state.", "In a compound of low-spin Fe, Co or Ni without moments, the gap in r²SCAN+U can be too wide as well as too narrow."], "structure": {"cell": {"a": 4.897, "b": 8.479, "c": 5.813, "beta": 106.19}, "sites": [["La", "2a", 0, 0, 0], ["Co", "2d", 0, 0.5, 0.5], ["Co", "4h", 0, 0.1679, 0.5], ["O", "4i", 0.2261, 0, 0.6787], ["O", "8j", 0.2262, 0.3332, 0.6801]], "relaxed_in": "r²SCAN+U (U = 2.3 eV on Co)", "starting_structure": "a guess, made by putting other elements into another crystal's structure, and relaxing or resizing it with learned potentials"}, "values": {"electron_mass_mₑ": 1.5, "electron_masses_by_direction_mₑ": {"at 3° from the normal to the bc plane": 1.3, "along b": 1.4, "at 3° from c": 1.8}, "electron_density_of_states_mass_mₑ": 4.1, "effective_density_of_conduction_states_at_300_K_per_cm3": 2.1e+20, "conduction_bottom_at": "near k = (0.24, 0.66, 0.2)", "distance_to_the_next_conduction_band_eV": 0.14, "hole_mass_mₑ": 3.0, "hole_masses_by_direction_mₑ": {"at 7° from a": 2.6, "along b": 2.9, "at 7° from the normal to the ab plane": 3.5}, "hole_density_of_states_mass_mₑ": 9.8, "effective_density_of_valence_states_at_300_K_per_cm3": 7.7e+20, "valence_top_at": "near k = (0.19, 0.45, 0.36)", "distance_to_the_next_valence_band_eV": 0.14}, "ground_state": {"method": "r²SCAN+U", "program": "dft", "energy_above_hull_meV_per_atom": 6, "magnetic_order": "none"}, "run_times": {"this_property": ["r²SCAN+U single point with band energies, 5 runs (10 atoms, 360 k-points): from 8 s (bands at 144 k-points) to 12 s (bands at 320 k-points) on 16 vCPUs (AMD EPYC), summing to 52 s.", "r²SCAN+U single point with band energies (10 atoms, 360 k-points, bands at 2 k-points): 14 s on 4 vCPUs (AMD EPYC).", "BoltzTraP2, band interpolation and Boltzmann transport (10 atoms, 8 bands, 654 irreducible k-points): 15 s on 4 vCPUs (AMD EPYC).", "Together these used 16 vCPU-minutes."]}}